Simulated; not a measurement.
{"formula": "RhPt3Ga2", "space_group": "Pmc2_1", "property": "orbital make-up of the electronic states", "method": {"name": "r²SCAN, with Löwdin's projections of the states", "program": "our DFT code", "known_error": "In our tests on 61 crystals, our DFT code and VASP agreed within 0.05 eV on a centre and 1 point on a share nine times in ten, but another choice of orbitals often changes a share by 10 to 60% of itself, and typically moves a centre by 0.1 eV, or by 0.3 for an early metal's d and 0.7 for a metal's p."}, "notes": ["Our DFT code projects the states on free atoms' orbitals, made orthogonal by Löwdin's method, and our own script averages over energy, so counts and shares are approximate.", "A shell's centre is the mean energy of the middle 80% of its filled states, over all its element's atoms, and its marks are the means around their 10% and 90% points. Its count includes its share of the bonds, so a formally empty shell has one too.", "Energies are from the Fermi level, and states are counted down to −12 eV, or −17 for Ga 4s and Ga 4p. A shell may have gaps between its marks, so its centre is a mean and needn't be a level. Weight in a distant band can pull a mark far out, and the centre too.", "Densities of states are of both spins, and are converged to about 5%, except beside narrow peaks and in dips. Those at the Fermi level are averaged over about 0.1 eV, so beside a steep edge they take in its tail.", "The rest of the states lies in shells that aren't named, such as most elements' outer s, or in no orbital, as between the atoms. Most metals' empty p shells aren't projected on, so their neighbours' counts and shares take in part of that weight.", "These states are calculated without spin–orbit coupling, which would split Pt 5d."], "values": {"filled_shells": {"Rh 4d": {"electrons_per_atom": 8.4, "centre_eV": -2.25, "lower_mark_eV": -4.9, "upper_mark_eV": -0.5}, "Pt 5d": {"electrons_per_atom": 9.0, "centre_eV": -3.49, "lower_mark_eV": -5.9, "upper_mark_eV": -1.2}, "Ga 4s": {"electrons_per_atom": 1.1, "centre_eV": -7.67, "lower_mark_eV": -9.8, "upper_mark_eV": -2.4}, "Ga 4p": {"electrons_per_atom": 2.2, "centre_eV": -4.57, "lower_mark_eV": -7.8, "upper_mark_eV": -1.4}}, "states_at_the_fermi_level_per_eV_per_atom": 0.42, "mean_states_per_eV_per_atom_in_ranges_from_the_fermi_level": {"−1.5 to 0 eV": 0.89, "−0.3 to 0 eV": 0.66, "0 to 0.3 eV": 0.36, "0 to 1.5 eV": 0.31}, "shares_at_the_fermi_level_percent": {"Pt 5d": 41, "Rh 4d": 36, "Ga 4p": 12, "Ga 4s": 4, "the rest": 7}, "states_at_the_fermi_level_per_eV_per_atom_of_its_element": {"Rh 4d": 0.92, "Pt 5d": 0.34, "Ga 4s": 0.05, "Ga 4p": 0.15}}, "structure": {"cell": {"a": 4.077, "b": 7.82, "c": 5.492}, "sites": [["Rh", "2a", 0, 0.037, 0], ["Pt", "2a", 0, 0.3186, 0.3719], ["Pt", "2b", 0.5, 0.1801, 0.6992], ["Pt", "2b", 0.5, 0.4617, 0.0737], ["Ga", "2a", 0, 0.3462, 0.8458], ["Ga", "2b", 0.5, 0.1417, 0.2327]], "relaxed_in": "r²SCAN", "starting_structure": "a calculated one from the Alexandria database"}, "ground_state": {"method": "r²SCAN", "program": "our DFT code", "energy_above_hull_meV_per_atom": 0, "magnetic_order": "none"}, "notes_on_the_results": {"notes": ["Within 1.5 eV of the Fermi level the density of states, per eV and atom and averaged over about 0.1 eV, is highest (1.39) at −1.35 eV. Within 1.5 eV of the Fermi level it is lowest (0.17) at +1.05 eV."]}, "run_times": {"this_property": ["Our DFT code, r²SCAN single point with density of states (12 atoms, 315 k-points, 1,728-point k-mesh for the density of states): 73 s on 16 vCPUs (AMD EPYC)."]}}